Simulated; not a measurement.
{"formula": "BiZnF6", "space_group": "R-3", "property": "plasma frequency and Fermi velocity", "method": {"name": "r²SCAN", "program": "The DFT code and BoltzTraP2 26.3.1", "known_error": "In our tests on 28 metals, its plasma frequencies missed the measured ones by 13% in the median and were mostly too high, most of all in the magnets Fe and FeSn, at 1.7 and 2.6 times the measured."}, "notes": ["BoltzTraP2 interpolated the bands from 294 irreducible k-points. The sums over the Fermi surface are at 300 K, without spin–orbit coupling. The plasma frequency is Drude's, unscreened. All electrons are taken to have one mean free path λ, which isn't calculated. Correlations that make electrons heavier are left out."], "caution": "The crystal's structure or ground state is in some doubt; see the notes after the results.", "structure": {"cell": {"a": 5.444, "c": 14.412}, "sites": [["Bi", "3a", 0, 0, 0], ["Zn", "3b", 0, 0, 0.5], ["F", "18f", 0.0145, 0.3961, 0.2469]], "relaxed_in": "r²SCAN", "starting_structure": "a calculated one from the Materials Project"}, "values": {"plasma_frequency_eV": 2.09, "rms_fermi_velocity_1e5_m_per_s": 3.08, "resistivity_times_mean_free_path_1e-16_ohm_m2": 35.0, "lowest_plasma_frequency_eV": 1.95, "highest_plasma_frequency_eV": 2.35, "resistivity_times_mean_free_path_along_best_axis_1e-16_ohm_m2": 28.4, "resistivity_times_mean_free_path_along_worst_axis_1e-16_ohm_m2": 39.6}, "ground_state": {"method": "r²SCAN", "program": "dft", "energy_above_hull_meV_per_atom": 53, "magnetic_order": "none"}, "notes_on_the_results": {"notes": ["The plasma frequency is 1.95 eV in the ab plane and 2.35 along c, with a root mean square of 2.09. On their own k-mesh, these sums have 0.27 states per eV and atom at the Fermi level.", "The resistivity times λ is 39.6 × 10⁻¹⁶ Ω m² in the ab plane and 28.4 along c, with a harmonic mean of 35.0.", "The remaining notes are on the crystal's structure and ground state.", "By the formula's charges, its Bi has a partly filled s shell, so in the real crystal those ions may split into two valences and open a gap. In our tests BaBiO₃, SrBiO₃ and BiO₂ were metals with one Bi site, but had gaps in lower forms with two."]}, "run_times": {"this_property": ["r²SCAN single point with band energies (8 atoms, 7×7×7 k-mesh, bands at 125 k-points): 12 s on 4 vCPUs (AMD EPYC).", "r²SCAN single point with band energies, 2 runs (8 atoms, 7×7×7 k-mesh): 6 s (bands at 294 k-points) and 6 s (bands at 320 k-points) on 16 vCPUs (AMD EPYC).", "BoltzTraP2, band interpolation and Boltzmann transport, 2 runs (8 atoms, 1 band): 2 s (125 irreducible k-points) and 2 s (294 irreducible k-points) on 4 vCPUs (AMD EPYC).", "Together these used 4.3 vCPU-minutes."]}}